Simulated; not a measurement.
{"formula": "CaAl2SiO6", "space_group": "Cc", "property": "point defect", "of": {"defect": "Si on Al's site", "site": ["Al", "4a", 0.2972, 0.402, 0.9695]}, "method": {"name": "r²SCAN supercell at one k-point, searched from several starting structures in PBEsol, relaxed in VASP, given its energies by single points in our DFT code, corrected for its size, and set against HSE06's band edges", "program": "VASP 6.6.1 for the supercells' structures, with our DFT code for their energies, our DFT code for the band edges and the permittivity, and pydefect 0.10.1 for the correction", "known_error": "This sort of defect wasn't checked systematically, but donors' levels deeper than 0.1 eV were 0.4 eV from measured ones on average, and anion vacancies' 0.6 eV; formation energies were 0.5 eV off for Schottky and Frenkel pairs, nearly all in halides, and a like calculation of neutral oxygen vacancies was 0.8 eV off. All those tests but the oxygen vacancies' had VASP's energies for the supercells, and not our DFT code's. The cells weren't relaxed again in our DFT code, which would usually change the energies only slightly."}, "notes": ["Charges from +1 to −1 were calculated, in a supercell of 80 atoms whose images lie 9.6 Å apart. There, at one mean-value k-point, away from Γ, VASP relaxed twelve defect structures with PBEsol, and then, with r²SCAN, the best at each charge that the defect held. A relaxation stops, often at its first step in the second functional, once it is predicted to gain under 4 meV more in the first or 8 meV in the second, and that gain is counted. One that runs out of steps may have up to 50 meV left. The size correction (after Kumagai and Oba) uses a static permittivity of 8.5 to 9.5 by axis. Of two sites it is on the one that is lowest at a charge of +1, by 1.64 eV in PBEsol. Its other charges were started only there, and on another site its levels may differ.", "The remaining notes are on the crystal's structure and ground state.", "The gap in r²SCAN is typically 20 to 30% too narrow, by our tests."], "caution": "Some of these results are doubtful; see the notes after them.", "values": {"host_band_gap_eV": 6.64, "stable_charges": null, "transition_levels": [{"charges": "+1/0", "above_valence_band_eV": null, "below_conduction_band_eV": null}, {"charges": "0/-1", "above_valence_band_eV": null, "below_conduction_band_eV": null}], "formation_energy_with_fermi_level_at_valence_band_top_eV": {"+1": -4.76, "0": null, "-1": 6.67}, "formation_energy_with_fermi_level_in_mid_gap_eV": -1.44, "growth_for_these_energies": {"favours_the_defect": "most", "chemical_potentials_from_elements_at_0_K_eV": {"Si": 0.0, "Al": -1.44}, "in_equilibrium_with": ["the phases into which the crystal would decompose, in its place", "elemental Si", "solid Al₂O₃ from the Materials Project", "solid Al₂SiO₅ from the Materials Project"]}, "opposite_growth": {"chemical_potentials_from_elements_at_0_K_eV": {"Si": -7.62, "Al": -6.62}, "in_equilibrium_with": ["the phases into which the crystal would decompose, in its place", "O₂ gas at 1000 K and 1 bar", "solid Al₂O₃ from the Materials Project", "solid Ca₃Al₂Si₃O₁₂ from the Materials Project", "solid Ca₂Al₂SiO₇ from the Materials Project"], "adds_to_formation_energy_eV": 2.43}, "unpaired_electrons": {"+1": 0, "0": 1, "-1": 0}}, "structure": {"cell": {"a": 9.631, "b": 8.631, "c": 5.268, "beta": 105.91}, "sites": [["Ca", "4a", 0, 0.1866, 0], ["Al", "4a", 0.0081, 0.4107, 0.5208], ["Al", "4a", 0.2972, 0.402, 0.9695], ["Si", "4a", 0.2223, 0.0963, 0.5418], ["O", "4a", 0.1065, 0.4266, 0.8833], ["O", "4a", 0.1402, 0.2576, 0.4626], ["O", "4a", 0.1626, 0.0111, 0.7714], ["O", "4a", 0.3737, 0.4742, 0.7329], ["O", "4a", 0.3719, 0.2226, 0.0802], ["O", "4a", 0.3973, 0.0898, 0.634]], "relaxed_in": "r²SCAN", "starting_structure": "a calculated one from the Materials Project"}, "ground_state": {"method": "r²SCAN", "program": "our DFT code", "energy_above_hull_meV_per_atom": 56, "magnetic_order": "none"}, "notes_on_the_results": {"notes": ["Aligned by the mean electrostatic potential, HSE06's valence-band top lies 0.85 eV below r²SCAN's, and its conduction-band bottom 0.18 eV above r²SCAN's, whose gap is 5.62 eV with the supercell's settings. Unless it is said below, a deep level stays put while those edges move, so its depth changes by that edge's shift.", "The formation energies and levels are from single points in our DFT code with r²SCAN, at the same k-point, on the structures that VASP relaxed: the perfect cell's and the defect's at charges of +1, 0 and −1, and also as the trapped electron distorts it. The elements' energies are our DFT code's too, as the chemical potentials are. The structures, the spins, the orbitals that decide which states count and the relaxation that follows a capture are VASP's. So are r²SCAN's own gap and band edges above.", "The charges' crossing (+1/−1) lies 5.71 eV above the valence-band top.", "At a charge of +1, it has 4 O at 1.62 to 1.67 Å, where Al had 4 O at 1.73 to 1.78 Å. At a charge of −1, it has 4 O at 1.69 to 1.78 Å, where Al had 4 O at 1.73 to 1.78 Å, and lies 0.3 Å off the site, and one Si atom has moved 0.8 Å towards the defect's site. At a charge of 0 the defect has the localised electron. 28% of its orbital is on one Si, with 41% in all on two O and 8% on one Ca nearby. The Si's 4 bonds to O, of 1.60 to 1.66 Å, lengthen by between 0.07 and 0.10 Å. The Si moves 0.30 Å relative to those neighbours.", "These energies put the crystal 56 meV per atom above its competing phases of other formulas, so it is taken as level with them, which narrows the chemical potentials' range or fixes them.", "The following capture's numbers are only for information, and aren't settled, since the energy of one of its two charges isn't. At a charge of 0 the defect can capture a hole from the valence-band top, which frees 5.57 eV. The atoms then move, by 3.2 amu^½ Å in mass-weighted distance, and give 2.67 eV to phonons, so the emission peaks at 2.91 eV. Of that relaxation, 0.42 eV is the correction for the cell's size, mostly for the ions' polarisation beyond it. The motion and its forces are only those within the cell. By the forces that set off that motion, the phonons' mean energy is 65 meV, and so the Huang–Rhys factor is 41. That makes the band 0.98 eV wide at half its height in the cold, and 1.06 eV at 300 K. The two states' parabolas cross 0.79 eV up, which is the classical barrier to capture without light. Any error in HSE06's gap passes into these energies.", "At a charge of 0 the electron is loosely trapped. In our tests such ones came out up to 1.1 eV deeper than in HSE06, so that charge's energy and levels aren't settled.", "These numbers aren't settled, and are only for information. The charges that came out stable are +1, 0 and −1. With the Fermi level at the valence-band top, the formation energy came out at 0.81 eV at a charge of 0. A localised carrier's energy is from an orbital of the distorted cell without it, and moves with its band edge from r²SCAN to HSE06. Counted from the valence-band top, the runs put the level (+1/0) at 5.57 eV and the level (0/−1) at 5.85 eV.", "O₂ is taken as no richer than at 1000 K and 1 bar, and all else is at 0 K. With the Fermi level less than 4.76 eV above the valence-band top its energy is below zero, so it would form until it had pushed the Fermi level back. No growth is in equilibrium with so unstable a crystal. Its own atoms' chemical potentials are on average 0.06 eV higher than those that are used, and one element's may be many times that, which would shift the formation energies, but not the levels.", "Only the nearest neighbours are listed, so longer bonds may be left out. HSE06 often makes so wide a gap too narrow, by a few tenths of an eV or, in the widest, by over 2 eV, so levels may lie further from one edge or both than is given, and one just inside the true gap may be missed. The edges' error also passes into the formation energies of charged states, and of those with a shallow or localised carrier.", "The remaining notes are on the crystal's structure and ground state.", "Another structure of this formula, one from the Materials Project in space group C2, lies 36 meV per atom below the crystal."]}, "run_times": {"this_property": ["Our DFT code, r²SCAN single point (20 atoms, 45 k-points): 17 s on 4 vCPUs (Intel Xeon).", "Our DFT code, HSE06 single point with band energies (20 atoms, 30 k-points, bands at 1 k-point): 30 s on 16 vCPUs (AMD EPYC).", "Our DFT code, r²SCAN single point with band energies (20 atoms, 90 k-points, bands at 4 k-points): 17 s on 4 vCPUs (Intel Xeon).", "Our DFT code, r²SCAN DFPT Γ-point phonons, permittivity and Born charges with their ground state (20 atoms, 45 k-points, further k-points of its own for the field's response): 30 s on 16 vCPUs (AMD EPYC).", "pydefect, finite-size charge corrections, 19 runs: 1 to 3 s each on 4 vCPUs (AMD EPYC), summing to 39 s.", "Our DFT code, r²SCAN single point, 5 runs (80 atoms, 1 k-point): from 24 s (charged cell) to 44 s (spin-polarised) on 4 vCPUs (Intel Xeon), summing to 2.5 min.", "Our DFT code, r²SCAN single point with band energies (20 atoms, 90 k-points, bands at 14 k-points): 33 s on 4 vCPUs (Intel Xeon).", "Its runs, timed or not, include those on the perfect crystal, and any on an element, but not those behind its hull of competing phases."]}}